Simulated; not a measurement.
{"series": "Co(CO)3* → Co(CO)2* + CO*, on the clean faces of conductors", "what_changes": "the face", "about": "These values are gathered from the members' own records, and the series may have further members that aren't given here. A pair of members is compared in the methods that have both. The methods disagree on it if two put it in opposite orders, each by more than any stated margin, and it's otherwise too close to tell if one is within that margin. Signs are counted likewise. A percentage is null where the mean size is within the margin. Agreement between methods doesn't show that they're right.", "quantities": [{"quantity": "the reaction's energy, in eV", "methods_and_checks": ["Plane-wave PAW DFT. rev-vdW-DF2 made the structures and vibrations, from starts that learned potentials proposed, and r²SCAN+rVV10, optB88-vdW and RPBE are single points on those structures. optB88-vdW is close kin to rev-vdW-DF2, so their agreement shows little, and RPBE has no dispersion, so it binds large fragments too weakly. A star marks what is adsorbed. Each fragment is alone in its cell on a clean face, where a film that grows is crowded and rough. Energies are electronic, with no zero-point energy unless they say so. Against 9 binding energies of H, O and small molecules on Ru, Rh and Ir, derived from measurements, the mean absolute error was 0.33 eV (29% of the mean size) in rev-vdW-DF2, 0.49 (43%) in r²SCAN+rVV10, 0.33 (29%) in optB88-vdW and 0.29 (25%) in RPBE. In rev-vdW-DF2, all of them were too strong. RPBE's error is mostly that of NH₃ and two alkanes, which it binds too weakly or not at all. In rev-vdW-DF2, 7 differences between them of over 0.2 eV (0.61 on average) were 25% off, and 100% had the right sign. So rev-vdW-DF2 missed our pass mark (0.2 eV and 25%, with differences under 50% off and 85% right in sign). Trends between faces are barely tested. No measured case had a halogen, a precursor or a large ligand, or was on Mo or a compound. In all 26 whole reactions that were checked against tabulated enthalpies (of metal halides, carbonyls and RuO₄), all four methods put the way from the gaseous precursor to the film too far uphill, by a mean 1.6 to 1.9 eV a molecule (47% to 57% of the mean size). Their spread doesn't show this error, and how it's shared among the steps is unknown."], "members": [{"member": "Co(0001)", "note": "Co(CO)3* has a ligand that touches its Co only by another atom than the usual C, which is 2.59 Å away. Co(CO)3* has a ligand that touches its Co only by another atom than the usual C, which is 2.38 Å away.", "rev-vdW-DF2": -0.14, "r²SCAN+rVV10": 0.16, "optB88-vdW": -0.13, "RPBE": -0.21}, {"member": "CoAl(110)", "note": "Co(CO)2* has a ligand that touches its Co only by another atom than the usual C, which is 2.47 Å away. Co(CO)2* has a moment, but r²SCAN+rVV10 would make the whole slab a magnet. So that method ran without spin, and its energy includes rev-vdW-DF2's change with spin, of -0.15 eV.", "rev-vdW-DF2": -0.7, "optB88-vdW": -0.62, "RPBE": -0.7}, {"member": "CoSi(100)", "rev-vdW-DF2": -0.6, "r²SCAN+rVV10": -0.6, "optB88-vdW": -0.61, "RPBE": -0.69}, {"member": "CoSi₂(110)", "rev-vdW-DF2": -0.3, "r²SCAN+rVV10": -0.3, "optB88-vdW": -0.36, "RPBE": -0.39}, {"member": "CoSi₂(111)", "rev-vdW-DF2": -1.07, "r²SCAN+rVV10": -1.4, "optB88-vdW": -0.84, "RPBE": -1.0}]}, {"quantity": "the barrier, as the rise from the reactants to the highest of them, the top and the products, in eV"}]}